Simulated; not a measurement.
{"formula": "Rb2LiDyBr6", "space_group": "Fm-3m", "property": "band gap", "method": {"name": "HSE06, without phonons or spin–orbit coupling", "program": "our DFT code", "known_error": "In our tests on ten ionic halides to which it gave 4 to 6 eV, HSE06 was 1.1 to 2.6 eV narrower than the measured band gap."}, "notes": ["Real 4f levels can lie within the gap, and absorb light below it.", "The remaining notes are on the crystal's structure and ground state.", "Dy is calculated as trivalent, with its 4f electrons held in the core, so their moment and levels are left out. Its PAW file is pslibrary's, regenerated with an added f projector that was set by agreement with VASP."], "structure": {"cell": {"a": 10.848}, "sites": [["Rb", "8c", 0.25, 0.25, 0.25], ["Li", "4a", 0, 0, 0], ["Dy", "4b", 0.5, 0.5, 0.5], ["Br", "24e", 0.246, 0, 0]], "relaxed_in": "r²SCAN+rVV10", "starting_structure": "a measured one from the Crystallography Open Database"}, "values": {"band_gap_eV": 5.37, "gap_type": "direct", "valence_top_at": "Γ", "conduction_bottom_at": "Γ", "least_direct_gap_eV": 5.37}, "ground_state": {"method": "r²SCAN+rVV10", "program": "our DFT code", "energy_above_hull_meV_per_atom": 11, "band_gap_eV": 4.65, "magnetic_order_without_4f_moments": "none"}, "notes_on_the_results": {"notes": ["The remaining notes are on the crystal's structure and ground state.", "The crystal's relaxation began in space group I4/mmm with 10 atoms in the primitive cell, and ended within 0.03 Å of the higher symmetry of space group Fm-3m."]}, "run_times": {"this_property": ["Our DFT code, HSE06 single point with band energies (10 atoms, 16 k-points, bands at 2 k-points): 32 s on 16 vCPUs (AMD EPYC)."]}}